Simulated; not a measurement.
{"formula": "YRhO3", "space_group": "Cmcm", "property": "Bader charges", "method": {"name": "r²SCAN, with Bader's analysis of the density", "program": "our DFT code", "known_error": "In our tests on over 100 crystals, our DFT code's and VASP's mean charges of an element differed by 0.01 e in the median, and by about 0.3 e at most, in perchlorates, where our DFT code's match a calculation with all the electrons."}, "notes": ["A Bader charge is not an oxidation state: in a salt it's usually smaller, and in an alloy it also counts how the atoms share the space.", "Our own script averages the atoms' charges, and gives any maximum of the density on a bond between two like atoms of a non-metal or metalloid to those atoms.", "The remaining notes are on the crystal's structure and ground state.", "In our tests on compounds of Rh, Ir, Pd, Pt or Au with oxygen or a halogen, the gap in r²SCAN was typically 30 to 50% narrower than HSE06's, which may itself be too wide."], "caution": "The crystal's structure or ground state is in some doubt; see the notes after the results.", "structure": {"cell": {"a": 3.191, "b": 9.586, "c": 7.288}, "sites": [["Y", "4c", 0, 0.247, 0.25], ["Rh", "4a", 0, 0, 0], ["O", "4c", 0, 0.909, 0.25], ["O", "8f", 0, 0.3648, 0.5507]], "relaxed_in": "r²SCAN", "starting_structure": "a calculated one from the Alexandria database"}, "values": {"mean_charges_e": {"Y": 2.21, "Rh": 1.29, "O": -1.17}, "mean_basin_volumes_Å3": {"Y": 11.4, "Rh": 11.8, "O": 10.8}}, "ground_state": {"method": "r²SCAN", "program": "our DFT code", "energy_above_hull_meV_per_atom": 30, "magnetic_order": "none"}, "notes_on_the_results": {"notes": ["The remaining notes are on the crystal's structure and ground state.", "The crystal lies 30 meV per atom above another structure of this formula, one from the Materials Project in space group Pnma."]}, "run_times": {"this_property": ["Our DFT code, r²SCAN single point with Bader charges (10 atoms, 324 k-points): 20 s on 4 vCPUs (AMD EPYC)."]}}